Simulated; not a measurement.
{"formula": "Co2ZnGe", "space_group": "P4/mmm", "property": "relaxed structure and formation energy", "method": {"name": "r²SCAN", "program": "dft", "known_error": "On magnetic metals in our tests, it missed measured formation enthalpies by 0.08 eV per atom and volumes by 2% on average. Its competing phases and elements may have used any of our builds. Put on one zero, their energies agreed within 0.13 meV per atom in nine of ten, but about one magnetic run in fifty ended in another state."}, "notes": ["A learned potential took the relaxation's first steps, and DFT finished it. No distortion of lower symmetry was looked for, except any that an order of spins or orbitals brings, so the crystal may be unstable against one.", "The hull is built from a list of measured and predicted phases of these elements, in the same method. Most of those were relaxed by a learned potential and then loosely by DFT, which in a few left the potential's cell as it was.", "In our tests the cohesive energies of 22 transition metals missed by 0.4 eV per atom on average, and a compound carries its elements' errors in proportion.", "The states at the Fermi level are averaged over about 0.1 eV.", "The formation energy is relative to ferromagnetic fcc Co (lower in r²SCAN than its usual form), hcp Zn and diamond Ge.", "r²SCAN puts the magnetic metals Cr, Fe and Co too low in energy beside many of their compounds, so one that has been made can seem unstable, most of all where that element is among its competing phases. In our tests, the formation energies of CoSb, Co₂P, Zr₂Co, HfCo₂, FeGe, FeSi and Cr₃Si lay about 0.1 to 0.2 eV per atom above measured ones, but those of Pt's alloys with Cr or Fe (CrPt₃, FePt, FePt₃ and Fe₃Pt) lay about as far below.", "r²SCAN can give a metal moments that are too large, or that the real one lacks, and can choose the wrong order."], "caution": "Some of these results are doubtful; see the notes after them.", "values": {"formation_energy_eV_per_atom": -0.003, "energy_above_hull_meV_per_atom": 78, "cohesive_energy_eV_per_atom": 3.7, "band_gap_eV": 0.0, "states_at_fermi_level_per_eV_per_atom": 0.39, "unenhanced_sommerfeld_coefficient_mJ_per_K2_per_mol_of_atoms": 0.91, "density_g_per_cm3": 9.16, "volume_Å3_per_atom": 11.59, "magnetic_order": "antiferromagnetic", "kind_of_order_is_decided_in_this_method": true, "net_moment_μB_per_formula_unit": 0.0, "dimensions_of_bonding": 3, "is_polar": false, "nearest_neighbours_Å": {"Co–Ge": 2.47, "Co–Zn": 2.47}, "neighbours": {"Co": "4 Zn at 2.47 Å, 4 Ge at 2.47 Å and 6 Co (4 at 2.83 and 2 at 2.90 Å)", "Zn": "8 Co at 2.47 Å, 4 Ge at 2.83 Å and 2 Zn at 2.90 Å", "Ge": "8 Co at 2.47 Å, 4 Zn at 2.83 Å and 2 Ge at 2.90 Å"}, "lowest_mixture_of_other_formulas": [{"formula": "CoGe", "space_group": "Pnma", "share_of_atoms": 0.5, "formation_energy_eV_per_atom": -0.104, "structure_is_by_analogy": true}, {"formula": "Co2Zn3", "space_group": "P4_132", "share_of_atoms": 0.417, "formation_energy_eV_per_atom": -0.069, "structure_is_from": "our own calculations"}, {"formula": "Co", "share_of_atoms": 0.083}], "energy_above_that_mixture_meV_per_atom": 78}, "structure": {"cell": {"a": 3.998, "c": 2.901}, "sites": [["Co", "2e", 0, 0.5, 0.5], ["Zn", "1a", 0, 0, 0], ["Ge", "1c", 0.5, 0.5, 0]], "relaxed_in": "r²SCAN", "before_relaxation": {"source": "a calculated one from the Open Quantum Materials Database", "space_group": "P4/mmm", "cell": {"a": 4.018, "c": 2.94}, "sites": [["Co", "2e", 0, 0.5, 0.5], ["Zn", "1a", 0, 0, 0], ["Ge", "1c", 0.5, 0.5, 0]]}}, "notes_on_the_results": {"notes": ["Another structure of this formula, one from the Materials Project in space group Fm-3m, lies 27 meV per atom below the crystal. That structure has a formation energy of −0.031 eV per atom and 11.5 Å³ per atom, and is listed with 4 atoms in its primitive cell. On its own mesh of k-points, that structure's gap is zero in r²SCAN. The Materials Project or the COD lists a sample in that space group.", "In its magnetic order, a distortion strains the crystal by up to 1.5%, which is averaged out in the structure that is given."]}, "run_times": {"relaxation_and_ground_state": ["The learned potential PET-OMat, first guess at the structure, which DFT may not use (4 atoms): 12 s on 4 vCPUs (AMD EPYC).", "r²SCAN single point, 16 runs: from 7 s (4 atoms, 882 k-points, light settings) to 42 s (16 atoms, 252 k-points, spin-polarised, light settings) on 4 vCPUs (Intel Xeon), summing to 5.2 min.", "r²SCAN single point, 2 runs (8 atoms, 2,268 k-points, spin-polarised): 10 to 31 s each on 16 vCPUs.", "r²SCAN relaxation (4 atoms, 784 k-points, spin-polarised, 5 steps): 16 s on 4 vCPUs (Intel Xeon).", "r²SCAN relaxation, 5 runs (spin-polarised): from 5 s (8 atoms, 392 k-points, 7 steps) to 20 s (4 atoms, 4,536 k-points, 5 steps) on 16 vCPUs, summing to 64 s.", "r²SCAN single point with band energies (8 atoms, 2,268 k-points, bands at 405 k-points, spin-polarised): 44 s on 16 vCPUs (Intel Xeon).", "Together these used 62 vCPU-minutes."]}}